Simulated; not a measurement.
{"formula": "Y5Bi4Te", "space_group": "I4/m", "property": "plasma frequency and Fermi velocity", "method": {"name": "r²SCAN+rVV10", "program": "The DFT code and BoltzTraP2 26.3.1", "known_error": "In our tests on 28 metals, its plasma frequencies missed the measured ones by 13% in the median and were mostly too high, most of all in the magnets Fe and FeSn, at 1.7 and 2.6 times the measured."}, "notes": ["BoltzTraP2 interpolated the bands from 708 irreducible k-points. The sums over the Fermi surface are at 300 K, without spin–orbit coupling. The plasma frequency is Drude's, unscreened. All electrons are taken to have one mean free path λ, which isn't calculated. Correlations that make electrons heavier are left out."], "structure": {"cell": {"a": 9.906, "c": 6.261}, "sites": [["Y", "2a", 0, 0, 0], ["Y", "8h", 0.1972, 0.3991, 0], ["Bi", "8h", 0.1006, 0.7012, 0], ["Te", "2b", 0, 0, 0.5]], "relaxed_in": "r²SCAN+rVV10", "starting_structure": "a calculated one from the Open Quantum Materials Database"}, "values": {"plasma_frequency_eV": 3.11, "rms_fermi_velocity_1e5_m_per_s": 7.08, "resistivity_times_mean_free_path_1e-16_ohm_m2": 36.5, "lowest_plasma_frequency_eV": 3.08, "highest_plasma_frequency_eV": 3.16, "resistivity_times_mean_free_path_along_best_axis_1e-16_ohm_m2": 34.7, "resistivity_times_mean_free_path_along_worst_axis_1e-16_ohm_m2": 37.4}, "ground_state": {"method": "r²SCAN+rVV10", "program": "dft", "energy_above_hull_meV_per_atom": 1, "magnetic_order": "none"}, "notes_on_the_results": {"notes": ["The plasma frequency is 3.08 eV in the ab plane and 3.16 along c, with a root mean square of 3.11. On their own k-mesh, these sums have 0.23 states per eV and atom at the Fermi level.", "The resistivity times λ is 37.4 × 10⁻¹⁶ Ω m² in the ab plane and 34.7 along c, with a harmonic mean of 36.5."]}, "run_times": {"this_property": ["r²SCAN+rVV10 single point with band energies, 7 runs (10 atoms, 160 k-points): from 8 s (bands at 42 k-points) to 32 s (bands at 708 k-points) on 16 vCPUs (AMD EPYC), summing to 2.4 min.", "BoltzTraP2, band interpolation and Boltzmann transport, 4 runs (10 atoms, 8 bands): from 4 s (282 irreducible k-points) to 6 s (708 irreducible k-points) on 4 vCPUs (AMD EPYC), summing to 21 s.", "Together these used 39 vCPU-minutes."]}}